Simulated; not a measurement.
{"formula": "NH4In(HPO3)2", "space_group": "P6_3mc", "property": "band gap under pressure", "method": {"name": "r²SCAN+rVV10, from cells of slightly less and more volume with the shape and atoms relaxed, at 0 K", "program": "dft", "known_error": "In our tests of r²SCAN on nine mostly stiff crystals without moments, the gap's dE/d ln V was on average 1.0 eV from the measured one and its dE/dP 7 meV per GPa, though a soft crystal's error per GPa can be many times that."}, "notes": ["Its molecules, chains or layers are only weakly bound to one another, so the modulus, and any slope per GPa, is rough.", "The remaining notes are on the crystal's structure and ground state.", "The gap in r²SCAN+rVV10 is typically 20 to 30% too narrow, by our tests."], "caution": "Some of these results are doubtful; see the notes after them.", "values": {"gap_slope_with_pressure_meV_per_GPa": 97.4, "gap_slope_with_log_volume_eV": -3.84, "least_direct_gap_slope_with_log_volume_eV": -3.84, "hydrostatic_bulk_modulus_GPa": 39.5}, "structure": {"cell": {"a": 5.456, "c": 13.004}, "sites": [["N", "2b", "1/3", "2/3", 0], ["H", "2a", 0, 0, 0.2439], ["H", "2b", "1/3", "2/3", 0.4384], ["H", "2b", "1/3", "2/3", 0.9214], ["H", "6c", 0.4354, 0.5646, 0.0266], ["In", "2b", "1/3", "2/3", 0.7013], ["P", "2a", 0, 0, 0.1364], ["P", "2b", "1/3", "2/3", 0.3307], ["O", "6c", 0.1542, 0.8458, 0.5996], ["O", "6c", 0.4886, 0.5114, 0.2998]], "relaxed_in": "r²SCAN+rVV10", "starting_structure": "a measured one from the Crystallography Open Database"}, "ground_state": {"method": "r²SCAN+rVV10", "program": "dft", "energy_above_hull_meV_per_atom": 12, "band_gap_eV": 4.94, "magnetic_order": "none"}, "notes_on_the_results": {"notes": ["With 2% less and more volume (steps of 0.02 in ln V), and the shape and atoms relaxed, the pressure changes by +0.85 and −0.73 GPa, which is a bulk modulus of 39.5 GPa. Each 1% of volume changes a by 0.10% and c by 0.79%.", "The r²SCAN+rVV10 gap changes by +79 meV when squeezed and by −75 meV when stretched, so dE/d ln V is −3.84 eV and dE/dP is 97.4 meV per GPa.", "The gap stays direct, so the least direct gap has nearly the same slope.", "Its elastic constants didn't settle whether the structure is mechanically stable, and these results are for it with its symmetry kept."]}, "run_times": {"this_property": ["r²SCAN+rVV10 relaxation in a fixed cell, 5 runs (32 atoms, 147 k-points): from 9 s (1 step) to 18 s (7 steps) on 16 vCPUs (AMD EPYC), summing to 65 s.", "r²SCAN+rVV10 single point with band energies, 3 runs (32 atoms, 50 k-points, bands at 34 k-points): 8 s each on 16 vCPUs (AMD EPYC), summing to 24 s.", "Together these used 24 vCPU-minutes."]}}